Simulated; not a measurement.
{"film": "amorphous InGaZnO₄", "guest": "Sn", "method": "Plane-wave PAW DFT in our DFT code, at Γ, in fixed periodic cells with one added atom of the guest. Many starts were proposed by a learned potential, and r²SCAN found every structure here, with a cutoff of 330 eV, coarse grids and a held total spin. Energies are single points at those structures, with a free spin and the program's search for lower electronic states, in r²SCAN, r²SCAN+rVV10 and PBEsol at 570 eV, and in HSE06 and DD-PBE0 at 510 eV. (The cutoffs are smooth, and the program's warnings quote their upper ends, 10% higher.) Another method may prefer another site, spin or path than r²SCAN's. DD-PBE0 is PBE0 with 1/ε∞ of exact exchange, here 0.25. A full shell with a wide gap was tested for a magnetic state only in r²SCAN. There is no spin–orbit coupling, and no thermal or zero-point term. A cell's highest filled and lowest empty Kohn–Sham levels are given where they lie at the guest, shifted for its images, which can put them outside the gap.", "cells": "The film is modelled by 6 periodic cells, with no surface, which were chosen from 8 for a low energy and a wide gap. First the learned potential PET-MAD-S 1.6 quenched them from the melt at a median rate of about 60 K/ps, with springs to keep hot anions from pairing. r²SCAN, in an earlier build of our DFT code, then aged each by keeping whichever of over 100 local disturbances lowered it, and r²SCAN+rVV10 relaxed it to zero stress. This record uses 3 of them.", "check_against_measurements": "We found no measured energy of solution or charge level to check these against. Ten ions' bonds in silica, two silicate glasses and As₂Se₃ were a mean of 3.7% from those in X-ray absorption, and mostly too long, which missed our mark of 3%. The measured ions have compensating charges nearby, which these lack, and six are in a glass of another composition.", "known_errors": "Cells scatter by a median 0.14 eV, and in 10 trials another seed's first search moved the stablest energy by a mean of 0.15 eV (each about 6% of a typical one), and at worst by 0.65 eV. In cells four times as large, 9 energies at charge +1 moved by a mean of 0.02 eV (about 1%), 16 at +2 by 0.10 eV (2%), and 10 at higher charges by 0.25 eV (5%), and at worst by 0.53 eV. About a tenth of charged sites have a potential that is centred away from the guest, and can be further off. VASP's r²SCAN, at the same structures, differed from 21 energies of solution by a mean of 0.04 eV (1.5%). A search twice as hard found a site over 0.1 eV lower for 16 of 81 charges, and ended that much higher for 3. Real films have rarer and deeper sites, and other defects, than a few small cells do, and their density may differ.", "film_alone": {"atoms_in_a_cell": {"Ga": 15, "In": 15, "O": 60, "Zn": 15}, "density_g_per_cm3": 6.12, "r²SCAN_permittivity_at_Γ_as_a_median_of_three_cells": {"static": 12.6, "optical": 3.97}, "gap_at_Γ_eV": {"r²SCAN": 1.51, "r²SCAN+rVV10": 1.47, "PBEsol": 0.96, "HSE06": 2.66, "DD-PBE0": 3.38}}, "definitions": "An energy of solution is that of moving one atom from its own crystal (white (β) Sn, relaxed in each semilocal method on a dense mesh), or from the vacuum, to the lowest site found in a cell. Any electrons go to or from the middle of that method's gap. A real contact sets another Fermi level, and each eV higher adds the charge × 1 eV, so a negative energy needn't mean that the metal dissolves. A charge is the whole cell's, and needn't be the guest's oxidation state. Its images are corrected by Kumagai and Oba's scheme. Charges from 0 to +4 were tried. A learned potential relaxed over 100 starts in a cell, in its voids and its bonds, and at each charge r²SCAN relaxed the lowest few and some others. In cell 1 r²SCAN also started from low sites found there for Cr, Mn and Ge. In cell 2 r²SCAN also started from low sites found there for Zr, Pt and Ti. In cell 3 r²SCAN also started from low sites found there for Ru, Pt and Hf. The guest replaces no atom, so a slow reaction with the film could end lower. A charge has values only if r²SCAN leaves no loose electron, hole or spin in the film in at least half of the cells, though the film's own bonds may take up or give a pair of electrons. A level under 0 or over the gap lies in a band. Two of the film's atoms count as bonded up to 0.33 Å over their covalent radii's sum, unless both are Si, Ge, B or P and they share two or more N, O or C neighbours. A bond is listed as broken or made only if their distance also changes by over 0.5 Å, and a metal's contacts with metals, Si or Ge aren't listed.", "stablest_charge_at_mid-gap": {"r²SCAN": "+4", "r²SCAN+rVV10": "+4", "PBEsol": "+4", "HSE06": "+4", "DD-PBE0": "+4"}, "its_mean_energy_of_solution_eV": {"from_its_crystal": {"r²SCAN": -3.17, "r²SCAN+rVV10": -3.46, "PBEsol": -3.34}, "from_the_free_atom": {"r²SCAN": -6.3, "r²SCAN+rVV10": -6.85, "PBEsol": -6.9, "HSE06": -7.21, "DD-PBE0": -7.34}}, "references'_moments_μB": {"the_free_atom": 2.0}, "methods_agree_on": {"the_sign_from_its_crystal": true, "the_sign_from_the_free_atom": true}, "by_charge": {"+4": {"mean_from_its_crystal_eV": {"r²SCAN": -3.17, "r²SCAN+rVV10": -3.46, "PBEsol": -3.34}, "mean_from_the_free_atom_eV": {"r²SCAN": -6.3, "r²SCAN+rVV10": -6.85, "PBEsol": -6.9, "HSE06": -7.21, "DD-PBE0": -7.34}, "r²SCAN_lowest_sites": {"cell 1": {"from_its_crystal_eV": -2.89, "charge_correction_in_that_eV": 1.85, "film's_bonds_changed": {"broken": {"Ga–O": 5, "In–O": 5, "Zn–O": 8}, "made": {"Ga–O": 5, "In–O": 6, "Zn–O": 7}}, "neighbours_Å": "O 1.96, O 2.00, O 2.00, O 2.10, O 2.17", "guest's_Bader_charge_e": 2.51, "cell's_moment_μB": 0, "atoms_within_3.6_Å_of_the_guest_xyz": "O 0.33 -1.78 -0.77; O 1.36 1.47 -0.02; O -1.88 0.02 0.67; O 1.32 -0.53 1.54; O -0.63 1.18 -1.71; Ga 0.89 2.40 -1.48; Zn 0.05 -3.12 0.72; O -1.01 2.48 1.86; In 2.44 1.37 1.76; Zn -3.15 -0.30 -1.03; Ga -2.34 -1.06 2.17; Zn 2.75 -1.78 0.85; O -2.01 -1.32 -2.40; O -1.53 -2.65 1.54; Ga -0.40 -2.40 -2.42; Zn 0.78 -0.33 3.48; O 1.53 0.02 -3.25"}, "cell 2": {"from_its_crystal_eV": -3.35, "charge_correction_in_that_eV": 1.78, "film's_bonds_changed": {"broken": {"Ga–O": 3, "In–O": 9, "Zn–O": 6}, "made": {"Ga–O": 3, "In–O": 12, "Zn–O": 4}}, "neighbours_Å": "O 1.97, O 1.98, O 2.02, O 2.05, O 2.07", "guest's_Bader_charge_e": 2.53, "cell's_moment_μB": 0, "atoms_within_3.6_Å_of_the_guest_xyz": "O -1.84 0.12 0.71; O 0.73 1.65 -0.81; O 0.68 0.71 1.76; O 1.01 -1.76 0.26; O -0.82 -0.68 -1.77; Ga -2.67 -0.52 -1.16; Ga 2.64 -1.29 -0.52; O 2.12 -0.46 -2.08; Ga 1.85 1.34 -2.22; O -0.89 -1.62 2.73; Zn -0.14 -2.43 -2.22; Zn -0.27 0.04 3.30; Zn -0.31 3.27 -0.52; Ga -2.46 -1.50 1.69; O -2.63 -2.12 -0.03; O -2.89 1.31 -1.37; O 3.43 -0.10 0.58; In 2.61 1.31 1.89"}, "cell 3": {"from_its_crystal_eV": -3.26, "charge_correction_in_that_eV": 1.92, "film's_bonds_changed": {"broken": {"Ga–O": 4, "Zn–O": 8}, "made": {"Ga–O": 2, "Zn–O": 5}}, "neighbours_Å": "O 2.02, O 2.05, O 2.05, O 2.10, O 2.12, O 2.17", "guest's_Bader_charge_e": 2.57, "cell's_moment_μB": 0, "atoms_within_3.6_Å_of_the_guest_xyz": "O -1.08 -0.98 1.40; O -1.08 1.72 0.27; O 1.68 0.42 1.10; O 1.10 0.64 -1.68; O -1.34 -0.51 -1.56; O 0.88 -1.90 -0.56; In 0.66 -1.30 -2.61; Zn 0.45 -1.86 2.36; Ga 0.01 3.24 0.21; In 3.02 1.36 -0.37; Zn -1.64 0.98 -2.89; Zn 2.89 -2.04 -0.11; Ga -2.94 2.01 -0.12; O 1.80 3.05 0.47"}}}}, "charges_with_no_value": {"0": "In r²SCAN an electron lies in the film, away from the guest, in most or all of the cells.", "+1": "In r²SCAN an electron lies in the film, away from the guest, in most or all of the cells.", "+2": "In r²SCAN an electron lies in the film, away from the guest, in most or all of the cells.", "+3": "In r²SCAN an electron lies in the film, away from the guest, in most or all of the cells."}, "doubts": ["Some of these results are doubtful; see the notes after them."], "notes_on_the_results": {"doubts": ["At charge +4 in cell 2, the film ends 0.46 eV lower in r²SCAN once the guest is taken out again, and that gain isn't counted."]}, "run_times": ["the guest's starting places, by geometry alone, 3 runs: 6 to 7 s each on 4 vCPUs (Intel Xeon).", "relaxations with a learned potential, and not DFT, 30 runs (106 atoms): 3 to 27 s each on one shared H100.", "relaxations at each charge, in r²SCAN at the searches' cutoff, in our DFT code, 3 runs (106 atoms): 572 to 1,166 s each on 8 vCPUs (AMD EPYC).", "relaxations at each charge, in r²SCAN at the searches' cutoff, in our DFT code, 6 runs (106 atoms): 2 to 169 s each on 4 vCPUs (AMD EPYC, Intel Xeon).", "single points in r²SCAN, then r²SCAN+rVV10, then PBEsol, with the search for lower states, in our DFT code, 6 runs (105 to 106 atoms): 70 to 113 s each on 8 vCPUs (AMD EPYC, AMD EPYC 9755, Intel Xeon).", "single points in HSE06, then DD-PBE0, with the search for lower states, in our DFT code, 3 runs (105 atoms): 19 to 26 s each on one H200.", "relaxations of the film with the guest taken out, in r²SCAN at the searches' cutoff, in our DFT code, 4 runs (105 atoms): 89 to 351 s each on 4 vCPUs (AMD EPYC, AMD EPYC 9755, Intel Xeon).", "single points in r²SCAN, with the search for lower states, in our DFT code, 4 runs (105 atoms): 37 to 122 s each on 8 vCPUs (AMD EPYC, AMD EPYC 9755, Intel Xeon).", "single points in HSE06, then DD-PBE0, with the search for lower states, in our DFT code, 3 runs (106 atoms): 21 to 43 s each on one H100.", "the free atom in r²SCAN, in our DFT code (1 atoms): 185 s on 8 vCPUs (AMD EPYC).", "the free atom in r²SCAN+rVV10, in our DFT code (1 atoms): 380 s on 8 vCPUs (AMD EPYC).", "the free atom in PBEsol, in our DFT code (1 atoms): 100 s on 8 vCPUs (AMD EPYC).", "the free atom in HSE06, in our DFT code (1 atoms): 107 s on 8 vCPUs (AMD EPYC).", "the free atom in DD-PBE0, in our DFT code (1 atoms): 109 s on 8 vCPUs (AMD EPYC).", "the guest's own crystal, relaxed in r²SCAN, in our DFT code (4 atoms): 27 s on 8 vCPUs (AMD EPYC).", "the guest's own crystal, relaxed in r²SCAN+rVV10, in our DFT code (4 atoms): 42 s on 8 vCPUs (AMD EPYC).", "the guest's own crystal, relaxed in PBEsol, in our DFT code (4 atoms): 17 s on 8 vCPUs (AMD EPYC)."]}